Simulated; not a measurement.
{"formula": "Tl2MgGeCl6", "space_group": "R-3", "property": "orbital make-up of the electronic states", "method": {"name": "r²SCAN+rVV10, with Löwdin's projections of the states", "program": "our DFT code", "known_error": "In our tests on 61 crystals, our DFT code and VASP agreed within 0.05 eV on a centre and 1 point on a share nine times in ten, but another choice of orbitals often changes a share by 10 to 60% of itself, and typically moves a centre by 0.1 eV, or by 0.3 for an early metal's d and 0.7 for a metal's p."}, "notes": ["Our DFT code projects the states on free atoms' orbitals, made orthogonal by Löwdin's method, and our own script averages over energy, so counts and shares are approximate.", "A shell's centre is the mean energy of the middle 80% of its filled states, over all its element's atoms, and its marks are the means around their 10% and 90% points. Its count includes its share of the bonds, so a formally empty shell has one too.", "Energies are from the valence-band top, and states are counted down to −17 eV. A shell may have gaps between its marks, so its centre is a mean and needn't be a level. Weight in a distant band can pull a mark far out, and the centre too.", "The shares of the highest filled and the lowest empty state are means over any states that are degenerate with them. Those within 0.3 eV can differ, since a flatter band nearby can outweigh that state.", "The rest of the states lies in shells that aren't named, such as most elements' outer s, or in no orbital, as between the atoms. Most metals' empty p shells aren't projected on, so their neighbours' counts and shares take in part of that weight.", "These states are calculated without spin–orbit coupling, which would split Tl 6p.", "The remaining notes are on the crystal's structure and ground state.", "Without spin–orbit coupling, the gap in r²SCAN+rVV10 of a halide of Tl or Pb is typically about 10% too narrow."], "values": {"filled_shells": {"Tl 6s": {"electrons_per_atom": 2.0, "centre_eV": -3.31, "lower_mark_eV": -4.6, "upper_mark_eV": -0.9}, "Tl 6p": {"electrons_per_atom": 0.7, "centre_eV": null, "lower_mark_eV": null, "upper_mark_eV": -1.7}, "Ge 4s": {"electrons_per_atom": 2.0, "centre_eV": -5.35, "lower_mark_eV": -9.2, "upper_mark_eV": -0.1}, "Ge 4p": {"electrons_per_atom": 1.4, "centre_eV": null, "lower_mark_eV": null, "upper_mark_eV": -2.6}, "Cl 3p": {"electrons_per_atom": 5.5, "centre_eV": -2.28, "lower_mark_eV": -4.2, "upper_mark_eV": -1.0}}, "shares_within_0.3_eV_of_the_valence_band_top_percent": {"Cl 3p": 67, "Ge 4s": 28, "Tl 6s": 2, "the rest": 3}, "shares_within_0.3_eV_of_the_conduction_band_bottom_percent": {"Ge 4p": 54, "Cl 3p": 9, "Tl 6p": 6, "Tl 6s": 1, "the rest": 30}, "shares_of_the_highest_filled_state_percent": {"Cl 3p": 67, "Ge 4s": 30, "the rest": 3}, "shares_of_the_lowest_empty_state_percent": {"Ge 4p": 52, "Tl 6p": 10, "Cl 3p": 8, "Tl 6s": 1, "the rest": 30}}, "structure": {"cell": {"a": 7.202, "c": 17.19}, "sites": [["Tl", "6c", 0, 0, 0.2485], ["Mg", "3a", 0, 0, 0], ["Ge", "3b", 0, 0, 0.5], ["Cl", "18f", 0.0114, 0.4505, 0.7487]], "relaxed_in": "r²SCAN+rVV10", "starting_structure": "a calculated one from the Alexandria database"}, "ground_state": {"method": "r²SCAN+rVV10", "program": "our DFT code", "energy_above_hull_meV_per_atom": 46, "magnetic_order": "none"}, "notes_on_the_results": {"notes": ["Part of Tl 6p lies far down, among the s bands, which pull its lower mark down to −14.8 eV, and can pull its centre too, which comes out at −5.16 eV, so neither is given as a value.", "Part of Ge 4p lies far down, among the s bands, which pull its lower mark down to −14.6 eV, and can pull its centre too, which comes out at −5.54 eV, so neither is given as a value."]}, "run_times": {"this_property": ["Our DFT code, r²SCAN+rVV10 single point with density of states (10 atoms, 5×5×5 k-mesh, 10×10×10 k-mesh for the density of states): 27 s on 16 vCPUs (Intel Xeon)."]}}